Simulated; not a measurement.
{"formula": "Ra2MgRuO6", "space_group": "Fm-3m", "property": "band gap", "method": {"name": "HSE06, without phonons or spin–orbit coupling", "program": "The DFT code, with its own PAW data", "known_error": "In our one test on a magnet of a 4d or 5d metal HSE06's gap was about 2 eV wider than the measured one, and in 44 magnetic insulators of 3d metals it missed by 0.7 eV on average."}, "notes": ["HSE06 with spin–orbit coupling isn't set up here for magnets.", "Spin–orbit coupling, which is left out, may change this gap.", "The remaining notes are on the crystal's structure and ground state.", "Nearly all the compounds of Ra from which the hull is built are copies of like elements' compounds, so a missing competing phase is likelier than usual.", "Without a U, r²SCAN can turn an insulating oxide or halide with moments into a metal.", "The magnetic orders were compared without spin–orbit coupling, which is strong on Ru, and can change which is lowest.", "r²SCAN can give a metal moments that are too large, or that the real one lacks, and can choose the wrong order."], "caution": "Some of these results are doubtful; see the notes after them.", "values": {"band_gap_eV": 0.92, "gap_type": null, "least_direct_gap_eV": null, "band_gap_with_spin_orbit_eV": null}, "structure": {"cell": {"a": 8.179}, "sites": [["Ra", "8c", 0.25, 0.25, 0.25], ["Mg", "4a", 0, 0, 0], ["Ru", "4b", 0.5, 0.5, 0.5], ["O", "24e", 0.2629, 0, 0]], "relaxed_in": "r²SCAN", "starting_structure": "a guess, made by putting other elements into another crystal's structure, with its cell estimated from like compounds, by learned potentials and a fit to DFT's volumes"}, "ground_state": {"method": "r²SCAN", "program": "dft", "energy_above_hull_meV_per_atom": 21, "band_gap_eV": 0.0, "band_gap_with_spin_orbit_eV": 0.0, "magnetic_order": "antiferromagnetic"}, "notes_on_the_results": {"notes": ["The band edges were sought over the whole zone, but the least direct gap wasn't.", "HSE06's state is the lowest that the DFT code found in a search among other orbitals, spin states and valences, in the ground state's cell and magnetic order.", "It lies 17 meV per atom below the state that HSE06 reaches without a search, which has no gap.", "Its electrons have less symmetry than the structure, which wasn't relaxed in that state.", "A distortion would probably widen the gap.", "The search can miss a lower state, and doesn't try orders of the charges or orbitals that need a larger cell.", "The gap is from a k-mesh of 32 points, and changes by under 1% on one of 108.", "HSE06 can hold up moments and open a false gap in a compound of a 4d or 5d metal that is really a metal, as many ruthenates and molybdates are.", "The structure was relaxed as a metal's, since r²SCAN leaves it no gap.", "The remaining notes are on the crystal's structure and ground state.", "The Ru ions lie on a symmetry axis and, by a rough count from the net moment, may have their d level partly filled. Uniform strains that split it led to no clearly lower state, but no run started from a Jahn–Teller distortion that alternates from ion to ion. So r²SCAN could have missed a gap that needs such a distortion, or an order of the orbitals or charges."]}, "run_times": {"this_property": ["HSE06 single point (20 atoms, 32 k-points, spin-polarised): 20 s on 16 vCPUs (Intel Xeon).", "HSE06 search for a lower state of the electrons (20 atoms, 32 k-points, spin-polarised): 19 min on 16 vCPUs (Intel Xeon).", "HSE06 single point with a search for the band edges (20 atoms, 32 k-points, spin-polarised): 41 s on 16 vCPUs (Intel Xeon).", "HSE06 single point with a search for the band edges, on a denser k-mesh (20 atoms, 108 k-points, spin-polarised): 96 s on 16 vCPUs (Intel Xeon).", "Together these used 5.8 vCPU-hours."]}}